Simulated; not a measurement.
{"formula": "Pd2Sn", "space_group": "Pnma", "property": "Mössbauer parameters", "of": {"nucleus": "119Sn"}, "method": {"name": "r²SCAN", "program": "dft", "known_error": "In our tests its isomer shifts missed 27 measured ones by 0.12 mm/s on average, and its splittings were typically a quarter off, and too large for tin(II)."}, "notes": ["The parameters are for atoms at rest. The splitting has the sign of eQVzz, for the excited nucleus's tabulated quadrupole moment Q of −132 mb (Stone, IAEA, INDC(NDS)-0833, 2021).", "The isomer shift is against CaSnO₃ or SnO₂, from the density at the nucleus by a straight line that is fitted to measured shifts. How well it ranks similar crystals hasn't been tested.", "Spin–orbit coupling is left out, which can move the gradients at and beside Sn. In our tests it moved some heavy elements' by next to nothing, and Bi's in Bi₂Se₃ by over half."], "values": {"sites": {"Sn": {"isomer_shift_mm_per_s": 1.54, "quadrupole_splitting_mm_per_s": -0.84, "Vzz_1e21_V_per_m2": 10.0, "asymmetry": 0.24, "Vzz_axis": "at 87° to its shortest bond (to Pd)"}}}, "structure": {"cell": {"a": 5.715, "b": 4.329, "c": 8.156}, "sites": [["Pd", "4c", 0.0467, 0.25, 0.2082], ["Pd", "4c", 0.1717, 0.25, 0.5609], ["Sn", "4c", 0.2053, 0.25, 0.8887]], "relaxed_in": "r²SCAN", "starting_structure": "a calculated one from the Materials Project"}, "ground_state": {"method": "r²SCAN", "program": "dft", "energy_above_hull_meV_per_atom": 0, "magnetic_order": "none"}, "notes_on_the_results": {"notes": ["By Löwdin's projections, Sn's valence shell holds 1.35 s and 2.71 p electrons, of which the p orbital along the axis of Vzz holds 0.84 electrons, and the two across it 0.93 each on average. These counts move charge from anions to cations, so they compare only between sites with like neighbours, and to about 0.03 electron. So small an imbalance says little about the gradient. In a few test crystals an s electron was worth about +3.6 mm/s of shift, and a p electron −0.4."]}, "run_times": {"this_property": ["r²SCAN single point with electric field gradients, 2 runs (12 atoms): 15 s (450 k-points) and 27 s (924 k-points) on 16 vCPUs (AMD EPYC).", "r²SCAN single point (12 atoms, 450 k-points): 15 s on 16 vCPUs (AMD EPYC).", "Together these used 15 vCPU-minutes."]}}